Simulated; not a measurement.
{"material": "P6₃/m Si₃N₄(0001) on monolayer GaSe", "what": "A dielectric film's permittivity, and the inverse capacitance of its ideal interface, calculated in r²SCAN+rVV10", "check_against_measurements": "The interface capacitance from this method failed its check against measurements, so it is only an ideal, abrupt interface's and shouldn't be taken for a real device's. On six measured capacitors it did worse than guessing, being about 60 m²/F too low for two of amorphous Al₂O₃, for which sapphire stood in, and from 7 too low to 9 too high for the others. The permittivities were far better than guessing, but also missed the bars that were set beforehand: the static one through a few crystals with soft modes, and the electronic one narrowly.", "cell": {"method": "Both lattices are from r²SCAN+rVV10 in VASP, and the channel is strained to fit the film. This is the pair's smallest fit, whose faces needn't be those that would grow. The learned potential PET-MAD, with D3's dispersion, relaxed 32 placings and chose the endings and how the two lie, on a thicker channel that was then cut to one layer. r²SCAN+rVV10 in our DFT code then relaxed the stack to 0.01 eV/Å, within any symmetry that it nearly had, and with the channel's furthest plane of atoms held where that potential left it. The DFT runs have no spin. It wasn't searched for unstable modes, and nothing tests whether the two would react.", "film": {"bulk_lattice_lengths_A": [7.597, 7.597, 2.903], "atoms": 105, "thickness_between_outer_atoms_A": 20.8, "plane_at_the_interface_before_relaxing": "3 Si and 4 N"}, "channel": {"bulk_lattice_lengths_A": [3.76, 3.76, 16.028], "atoms": 16, "thickness_between_outer_atoms_A": 4.8, "plane_at_the_interface_before_relaxing": "4 Se", "strain_in_the_plane": "+1.0% and +1.0%"}, "shortest_distance_across": "2.77 Å, from the channel's Se to the film's Si"}, "warnings": ["The film meets the channel with a bare cut of its crystal, whose atoms lack neighbours. A real, passivated face may lie further off, and each Å of vacuum adds 11.3 m²/F."], "definitions": "The permittivity is along the film's normal. For a film of thickness t, 1/C per area is t/(ε ε₀) plus this one interface's inverse capacitance, and a capacitor's other interface adds its own. t counts from where the film would begin if all its atoms had the density of its middle, and each Å by which that plane is moved into the film adds 11.29/ε m²/F. A negative value only means that the film acts thinner than t. The added oxide thickness is the same quantity in Å of SiO₂. The channel's quantum capacitance is left out, and is a further term in series, which can be far larger. Here t counts from 1.66 Å above the channel's highest atom. Our DFT code's own output counts t from the input's dielectric_boundary, midway between the two sides, so it prints another value.", "with_relaxed_ions": {"method": "r²SCAN+rVV10, on 4×4 k-points with 0.026 eV of Fermi–Dirac smearing. A charged sheet over the film draws in 3×10¹² electrons per cm², and the values come from a straight line through the potential's change in the film. The ions relax in its field, at 0 K, with the film free along its normal and in shear but clamped in its plane. Constant forces cancel those that the first relaxation left.", "program": "Our DFT code (PAW, 500 eV)", "known_error": "The permittivity was a median of 4% from measurements at room temperature, on 39 crystals, but four of the five measured above 30 came out 18 to 110% too high. The inverse capacitance failed its check, and in trials on about 40 stacks a thicker film, a tighter relaxation or an electrode's finer k-mesh moved it by up to 0.8 m²/F, but for one that then fell into another structure.", "errors_from_the_lines_bend_and_any_leak_alone": {"permittivity": 0.02, "inverse_capacitance_m2_per_F": 0.04}, "static_permittivity": 7.78, "inverse_interface_capacitance_m2_per_F": -3.0, "added_oxide_thickness_A": -1.0}, "with_frozen_ions": {"method": "r²SCAN+rVV10, on 4×4 k-points with 0.026 eV of Fermi–Dirac smearing. A charged sheet over the film draws in 3×10¹² electrons per cm², and the values come from a straight line through the potential's change in the film. The ions are frozen.", "program": "Our DFT code (PAW, 500 eV)", "known_error": "The permittivity was 5% too high on average, against 36 measured crystals. This inverse capacitance wasn't compared with measurements. A k-mesh twice as fine moved it by up to 0.3 m²/F on ten electrodes. VASP repeated it within 0.5 on five of the six stacks that had a value in both codes.", "errors_from_the_lines_bend_and_any_leak_alone": {"permittivity": 0.02, "inverse_capacitance_m2_per_F": 0.1}, "electronic_permittivity": 4.1, "inverse_interface_capacitance_m2_per_F": 1.9, "added_oxide_thickness_A": 0.6}, "bulk_crystal": {"method": "The dielectric response of the film's bulk crystal in r²SCAN+rVV10, along the film's normal, at 0 K and in a fixed cell", "program": "our DFT code", "known_error": "Against measurements, the electronic value was 5% too high on average (41 crystals). The static one was a median of 5% off (43), but up to 60% too high where a mode is soft, and over three times too high in rutile.", "pressure_at_this_lattice_GPa": 0.1, "static_permittivity": 7.77, "electronic_permittivity": 4.09}, "structure": {"about": "As relaxed above. The first 105 atoms are the film's.", "cell_in_the_plane_A": [[7.597, 0.0], [-3.799, 6.579]], "symbols": "Si Si Si N N N N Si Si Si N N N N Si Si Si N N N N Si Si Si N N N N Si Si Si N N N N Si Si Si N N N N Si Si Si N N N N Si Si Si N N N N Si Si Si N N N N Si Si Si N N N N Si Si Si N N N N Si Si Si N N N N Si Si Si N N N N Si Si Si N N N N Si Si Si N N N N Se Ga Ga Se Se Ga Ga Se Se Ga Ga Se Se Ga Ga Se", "positions_A": "0.03 2.71 33.33; -1.47 5.20 33.33; 1.44 5.25 33.33; 0.00 4.39 33.79; 1.40 1.93 33.58; 4.77 4.40 33.58; 5.23 0.25 33.58; 3.98 3.91 32.18; 5.19 1.18 32.18; 2.22 1.49 32.18; 3.80 2.19 32.13; 2.35 4.56 32.08; -1.03 2.26 32.08; -1.32 6.34 32.08; -0.18 2.66 30.60; -1.41 5.41 30.60; 1.59 5.09 30.60; 0.00 4.39 30.65; 1.38 1.92 30.66; 4.77 4.43 30.66; 5.25 0.24 30.66; 4.00 3.91 29.20; 5.18 1.16 29.20; 2.21 1.51 29.20; 3.80 2.19 29.19; 2.41 4.61 29.17; -1.01 2.19 29.17; -1.40 6.37 29.17; -0.20 2.67 27.72; -1.38 5.42 27.72; 1.59 5.07 27.72; 0.00 4.39 27.73; 1.38 1.96 27.74; 4.81 4.41 27.74; 5.21 0.21 27.74; 4.01 3.91 26.28; 5.18 1.15 26.28; 2.21 1.52 26.28; 3.80 2.19 26.28; 2.43 4.61 26.27; -1.02 2.17 26.27; -1.41 6.37 26.27; -0.21 2.67 24.82; -1.38 5.43 24.82; 1.59 5.06 24.82; 0.00 4.39 24.82; 1.37 1.97 24.83; 4.82 4.41 24.83; 5.21 0.21 24.83; 4.01 3.91 23.37; 5.18 1.15 23.37; 2.21 1.52 23.37; 3.80 2.19 23.37; 2.43 4.61 23.37; -1.02 2.17 23.37; -1.41 6.38 23.37; -0.21 2.67 21.92; -1.38 5.43 21.92; 1.59 5.06 21.92; 0.00 4.39 21.92; 1.37 1.97 21.92; 4.82 4.41 21.92; 5.21 0.20 21.92; 4.01 3.91 20.47; 5.18 1.15 20.47; 2.21 1.52 20.47; 3.80 2.19 20.47; 2.43 4.61 20.47; -1.02 2.18 20.47; -1.41 6.37 20.47; -0.20 2.67 19.02; -1.38 5.42 19.02; 1.59 5.07 19.02; 0.00 4.39 19.02; 1.38 1.96 19.01; 4.81 4.41 19.01; 5.21 0.21 19.01; 4.00 3.91 17.56; 5.18 1.16 17.56; 2.21 1.51 17.56; 3.80 2.19 17.57; 2.41 4.61 17.57; -1.01 2.19 17.57; -1.40 6.36 17.57; -0.18 2.66 16.13; -1.41 5.40 16.13; 1.59 5.10 16.13; 0.00 4.39 16.09; 1.38 1.92 16.10; 4.77 4.42 16.10; 5.24 0.24 16.10; 3.97 3.90 14.60; 5.19 1.19 14.60; 2.23 1.49 14.60; 3.80 2.19 14.65; 2.36 4.59 14.65; -1.00 2.24 14.65; -1.36 6.33 14.65; 0.02 2.68 13.36; -1.49 5.22 13.36; 1.47 5.26 13.36; 0.00 4.39 13.01; 1.45 1.94 13.19; 4.76 4.35 13.19; 5.19 0.28 13.19; -1.90 5.48 6.00; 0.00 0.00 7.13; 0.00 0.00 9.57; -1.82 5.60 10.64; 3.80 2.19 6.00; 1.90 3.27 7.14; 1.93 3.16 9.58; 3.80 2.19 10.83; 1.90 5.48 6.00; 3.82 0.01 7.14; 3.90 0.09 9.58; 1.96 5.36 10.64; 0.00 2.19 6.00; 5.68 3.30 7.14; 5.57 3.33 9.58; -0.14 2.20 10.64"}, "run_times": ["structure search with the learned potential PET-MAD and D3 (137 atoms): 327 s on 16 vCPUs (Intel Xeon).", "r²SCAN+rVV10 relaxation of the stack in our DFT code (121 atoms): 91 s on 16 vCPUs (AMD EPYC).", "r²SCAN+rVV10 gating of the stack with frozen ions in our DFT code (121 atoms): 176 s on 16 vCPUs (AMD EPYC).", "r²SCAN+rVV10 gating of the stack with relaxed ions in our DFT code (121 atoms): 525 s on 16 vCPUs (AMD EPYC).", "r²SCAN+rVV10 dielectric response of the bulk crystal in our DFT code (14 atoms): 41 s on 16 vCPUs (AMD EPYC)."]}